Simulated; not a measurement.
{"material": "amorphous SiO₂/largely crystalline HfO₂ with an oxide layer of 75% Ba and 25% Cs", "family": "dipole layers between amorphous silica and largely crystalline hafnia", "design": {"dopant": "Ba", "codopant": "Cs", "share": 25}, "added_cations_1e14_per_cm2": {"Ba": 5.44, "Cs": 1.81}, "method": "Learned potentials made this structure. NEP89 quenched the two films, and PET-MAD relaxed them, and then, with every mass set to 25 u, melted the middle of the stack at 5000 K, held it at 3200 K for 4.5 ps, cooled it to 1400 K in 9 ps and then to 100 K, and relaxed it. r²SCAN at 500 eV (PAW, Γ point, dipole correction) then relaxed it for up to 12 steps, towards 0.12 eV/Å. Atoms tagged 0 stayed where the potentials put them, and those tagged 2 moved as one body. The undoped stacks' and crystalline oxides' values were calculated beforehand in the DFT code, with the same PAW files. A threshold shift is the vacuum step of a blank, which is the same stack with a layer of HfO₂, less this stack's.", "check_against_measurements": "This method missed its check: for six elements, differences between mean shifts were 0.32 V off, where 0.25 was allowed and predicting no change gives 0.44. That supports a large change's direction, and not its size. The other quantities are unchecked. No measured shift was compared for Ba. No measured shift was compared for Cs.", "limits": "There is no silicon channel, gate metal or fixed charge, and the layer was put at the interface by hand. The potentials have no explicit long-range electrostatics. PET-MAD's energies favour large dipoles more than r²SCAN's do, so it probably exaggerates differences between layers. The slab's free faces can set its gap. The melt's height is fixed by an assumed volume for each oxide, which the added thickness mostly repeats.", "note": "This is one small glass. Its step scatters from glass to glass by 0.6 to 1.2 V, depending on the layer, so only the mean of many is a prediction. A state's shares are as the DFT code divides it among the atoms, and another division would give other shares.", "zero_of_the_shifts": "The blank only adds HfO₂ to HfO₂, which should shift nothing, yet its vacuum step lies 0.26 ± 0.05 V from that of the stack with no layer, for an unknown cause. So the zero of these shifts is unsure by about that much, and those from the blank were mostly more negative than the measured ones.", "threshold_shift_of_all_cells_V": {"mean": -1.542, "standard_error": 0.089, "cells": 127, "mean_from_the_stack_with_no_layer": -1.273}, "r2SCAN": {"vacuum_step_hafnia_less_silica_eV": -0.96, "slab_gap_eV": 3.419, "highest_filled_state_shares": {"Si": 0.0, "O": 0.89, "Hf": 0.0, "Ba": 0.1, "Cs": 0.0}, "lowest_empty_state_shares": {"Si": 0.0, "O": 0.39, "Hf": 0.61, "Ba": 0.0, "Cs": 0.0}, "threshold_shift_V": -0.656, "largest_force_left_eV_per_angstrom": 0.126, "dopants": {"Ba": {"effective_coordination_number": 4.67, "oxygen_bond_angstrom": 2.659, "share_of_its_oxygens_on_Si": 0.39, "share_of_its_oxygens_on_Hf": 0.56}, "Cs": {"effective_coordination_number": 6.99, "oxygen_bond_angstrom": 3.14, "share_of_its_oxygens_on_Si": 0.57, "share_of_its_oxygens_on_Hf": 0.36}}, "Si_O_Si_bridges": 45, "oxygens_on_one_Si": 6, "O_O_bonds": 0}, "structure_from_the_learned_potentials": {"cell_angstrom": [10.5, 10.5, 30.0], "elements": "Si O Si O O O O O O Si O O O O Si Si O Si O Si O O O O Si O Si Si O O Si O O Si Si Si O O O Si O Si O O O Si Si Si Si O O O O O O O O O O O Si Si O O Si O O Si O O O O Hf O O O O O O O O O O O Hf Hf Hf O Hf O O O O O Hf Hf O O Hf O Hf O O O Hf O O O O Hf Hf O O Hf O O O O Hf Hf O O Hf Hf O O Hf O O Hf O O O Hf Hf O O O Hf O Hf O Hf O O O O Ba O Cs Ba Ba O Ba Ba O Cs O Ba", "tags": "111010101100101011100001100001100000100110101101111001101110001000011100111121222112111212221112212122221211222122212111211211122111122112212222111111111111111", "positions_angstrom": [[5.045, 0.195, 13.745], [10.423, 0.884, 10.305], [10.287, 8.73, 13.006], [9.895, 1.526, 6.274], [6.286, 3.37, 12.338], [2.95, 8.216, 5.552], [2.382, 8.428, 11.275], [3.954, 6.67, 8.976], [1.89, 2.582, 10.451], [2.146, 2.17, 11.992], [7.539, 0.433, 5.505], [5.524, 9.154, 5.476], [0.198, 7.386, 12.081], [8.316, 4.594, 7.917], [9.041, 0.547, 11.063], [4.426, 3.384, 8.799], [1.26, 9.305, 13.469], [7.061, 5.1, 8.868], [0.896, 2.621, 12.874], [0.412, 2.685, 6.816], [1.203, 8.597, 7.463], [1.874, 0.763, 8.441], [1.94, 2.366, 6.4], [6.543, 6.658, 8.71], [10.162, 3.392, 13.727], [10.326, 4.081, 6.252], [7.068, 9.426, 5.947], [8.041, 10.284, 8.546], [0.317, 2.795, 8.445], [6.308, 9.824, 14.207], [2.535, 9.568, 12.464], [9.375, 7.399, 7.497], [2.1, 6.208, 7.046], [9.219, 7.242, 5.879], [4.06, 9.236, 6.206], [2.875, 1.327, 7.251], [8.291, 1.958, 11.355], [3.12, 4.274, 8.471], [8.546, 5.795, 5.554], [7.808, 3.508, 11.646], [5.319, 0.934, 12.255], [1.636, 7.568, 6.273], [9.482, 2.317, 14.671], [5.764, 4.244, 8.446], [7.57, 4.565, 10.394], [5.008, 2.454, 11.826], [8.265, 1.59, 6.382], [5.134, 7.787, 8.884], [1.139, 7.501, 10.715], [4.745, 2.79, 10.278], [7.94, 10.224, 10.154], [0.289, 7.352, 5.347], [3.415, 0.221, 6.207], [8.938, 4.037, 12.685], [5.47, 8.501, 10.236], [9.588, 9.929, 8.21], [0.339, 4.676, 14.392], [4.489, 1.309, 14.74], [9.442, 9.952, 12.22], [7.849, 1.303, 7.961], [10.303, 8.498, 8.26], [2.657, 5.803, 8.52], [1.644, 6.195, 9.849], [7.112, 9.356, 7.579], [8.732, 4.411, 6.373], [4.313, 8.902, 7.757], [8.168, 8.371, 5.345], [0.986, 1.714, 9.421], [2.378, 0.572, 11.929], [0.048, 8.241, 9.807], [4.19, 2.051, 7.897], [7.878, 3.098, 5.88], [4.205, 10.127, 19.011], [3.906, 9.466, 13.31], [0.356, 8.251, 19.959], [0.756, 10.082, 17.191], [0.692, 4.25, 24.654], [9.474, 5.825, 18.924], [4.194, 4.25, 24.654], [0.693, 9.499, 24.654], [9.445, 1.841, 22.645], [4.184, 0.733, 20.966], [0.692, 3.194, 20.865], [7.694, 9.498, 24.654], [7.505, 9.915, 19.246], [4.174, 4.597, 18.769], [6.062, 7.073, 20.486], [4.195, 9.499, 24.654], [2.304, 7.155, 20.48], [5.944, 9.816, 22.834], [5.942, 1.843, 22.645], [9.445, 9.816, 22.834], [7.728, 9.217, 17.449], [2.475, 0.859, 18.951], [0.651, 4.482, 19.36], [2.443, 8.348, 24.225], [4.19, 7.059, 24.592], [2.297, 3.418, 18.812], [9.445, 3.099, 24.227], [0.676, 5.873, 21.006], [4.194, 5.684, 23.124], [7.696, 4.249, 24.655], [7.696, 7.057, 24.595], [4.195, 1.809, 24.601], [9.388, 7.02, 20.525], [2.444, 4.568, 22.836], [0.739, 0.669, 20.957], [7.877, 8.313, 20.417], [9.445, 4.563, 22.832], [5.944, 3.098, 24.228], [9.445, 8.348, 24.226], [7.658, 0.675, 21.023], [0.694, 7.057, 24.598], [4.195, 0.437, 23.129], [2.438, 7.094, 22.641], [4.165, 6.292, 20.898], [0.695, 1.808, 24.6], [6.49, 6.35, 14.457], [7.689, 4.478, 18.857], [0.832, 10.054, 19.135], [2.446, 1.846, 22.646], [7.734, 4.468, 16.951], [9.408, 1.951, 20.491], [2.444, 3.1, 24.229], [7.712, 3.136, 20.534], [2.718, 8.847, 19.582], [2.495, 2.138, 20.541], [5.945, 4.566, 22.836], [5.945, 7.092, 22.642], [5.912, 2.148, 20.476], [9.604, 3.254, 18.857], [7.674, 5.822, 20.971], [5.978, 0.762, 18.966], [7.695, 0.434, 23.127], [0.694, 5.686, 23.125], [2.304, 5.94, 18.93], [5.588, 8.712, 19.458], [7.694, 1.807, 24.596], [0.696, 0.436, 23.128], [9.379, 0.385, 19.115], [7.696, 5.683, 23.125], [9.447, 7.091, 22.643], [5.944, 8.349, 24.224], [2.445, 9.82, 22.837], [3.544, 2.896, 12.494], [4.054, 4.539, 16.865], [4.161, 3.315, 20.607], [2.554, 1.494, 16.402], [9.403, 8.337, 14.246], [1.988, 7.628, 16.473], [5.942, 3.833, 15.34], [8.884, 6.008, 15.333], [5.977, 5.925, 18.868], [9.052, 0.108, 15.781], [5.821, 8.075, 16.306], [4.007, 9.829, 17.122], [2.805, 5.643, 13.239], [5.874, 3.39, 18.784], [6.757, 8.021, 12.352]]}, "structure_after_r2SCAN": {"cell_angstrom": [10.5, 10.5, 30.0], "elements": "Si O Si O O O O O O Si O O O O Si Si O Si O Si O O O O Si O Si Si O O Si O O Si Si Si O O O Si O Si O O O Si Si Si Si O O O O O O O O O O O Si Si O O Si O O Si O O O O Hf O O O O O O O O O O O Hf Hf Hf O Hf O O O O O Hf Hf O O Hf O Hf O O O Hf O O O O Hf Hf O O Hf O O O O Hf Hf O O Hf Hf O O Hf O O Hf O O O Hf Hf O O O Hf O Hf O Hf O O O O Ba O Cs Ba Ba O Ba Ba O Cs O Ba", "tags": "111010101100101011100001100001100000100110101101111001101110001000011100111121222112111212221112212122221211222122212111211211122111122112212222111111111111111", "positions_angstrom": [[4.826, 0.189, 13.692], [10.408, 0.889, 10.301], [10.127, 8.669, 12.966], [9.895, 1.526, 6.274], [6.252, 3.315, 12.335], [2.95, 8.216, 5.552], [2.211, 8.602, 11.215], [3.954, 6.67, 8.976], [1.917, 2.539, 10.44], [2.092, 2.321, 12.024], [7.539, 0.433, 5.505], [5.524, 9.154, 5.476], [0.153, 7.345, 12.062], [8.316, 4.594, 7.917], [9.016, 0.551, 11.048], [4.426, 3.384, 8.799], [1.085, 9.247, 13.5], [7.06, 5.098, 8.878], [0.954, 3.115, 12.813], [0.412, 2.685, 6.816], [1.203, 8.597, 7.463], [1.874, 0.763, 8.441], [1.94, 2.366, 6.4], [6.538, 6.658, 8.716], [10.094, 3.451, 13.783], [10.326, 4.081, 6.252], [7.068, 9.426, 5.947], [8.041, 10.284, 8.546], [0.317, 2.795, 8.445], [6.104, 9.854, 14.154], [2.326, 9.636, 12.492], [9.375, 7.399, 7.497], [2.1, 6.208, 7.046], [9.219, 7.242, 5.879], [4.06, 9.236, 6.206], [2.875, 1.327, 7.251], [8.281, 1.96, 11.358], [3.12, 4.274, 8.471], [8.546, 5.795, 5.554], [7.765, 3.494, 11.663], [5.152, 0.915, 12.202], [1.636, 7.568, 6.273], [9.769, 2.064, 14.499], [5.764, 4.244, 8.446], [7.556, 4.55, 10.405], [4.962, 2.454, 11.802], [8.265, 1.59, 6.382], [5.125, 7.792, 8.874], [1.08, 7.519, 10.702], [4.741, 2.788, 10.259], [7.915, 10.238, 10.141], [0.289, 7.352, 5.347], [3.415, 0.221, 6.207], [8.831, 4.017, 12.767], [5.441, 8.54, 10.202], [9.588, 9.929, 8.21], [-0.016, 4.724, 14.662], [4.178, 1.286, 14.64], [9.393, 9.954, 12.194], [7.849, 1.303, 7.961], [10.303, 8.498, 8.26], [2.657, 5.803, 8.52], [1.651, 6.232, 9.848], [7.112, 9.356, 7.579], [8.732, 4.411, 6.373], [4.313, 8.902, 7.757], [8.168, 8.371, 5.345], [0.978, 1.705, 9.419], [2.109, 0.714, 12.231], [-0.042, 8.199, 9.799], [4.19, 2.051, 7.897], [7.878, 3.098, 5.88], [3.424, 10.064, 18.486], [3.728, 9.455, 13.251], [-0.409, 8.166, 19.525], [-0.005, 9.886, 16.747], [-0.095, 4.147, 24.149], [8.692, 5.76, 18.385], [3.407, 4.148, 24.149], [-0.094, 9.396, 24.15], [8.658, 1.738, 22.14], [3.408, 0.65, 20.453], [-0.051, 3.104, 20.362], [6.907, 9.395, 24.149], [6.722, 9.819, 18.782], [3.379, 4.69, 18.413], [5.328, 7.025, 20.001], [3.408, 9.396, 24.149], [1.469, 7.114, 20.004], [5.158, 9.713, 22.33], [5.155, 1.74, 22.14], [8.658, 9.713, 22.329], [7.068, 8.955, 17.089], [1.692, 0.805, 18.415], [-0.102, 4.392, 18.86], [1.656, 8.246, 23.72], [3.404, 6.956, 24.087], [1.62, 3.414, 18.352], [8.658, 2.996, 23.722], [-0.14, 5.77, 20.513], [3.407, 5.581, 22.619], [6.909, 4.147, 24.15], [6.909, 6.954, 24.09], [3.408, 1.706, 24.096], [8.605, 6.924, 20.022], [1.657, 4.465, 22.331], [-0.045, 0.583, 20.463], [7.102, 8.236, 19.985], [8.658, 4.46, 22.327], [5.157, 2.996, 23.723], [8.658, 8.245, 23.72], [6.881, 0.58, 20.528], [-0.093, 6.954, 24.093], [3.408, 0.334, 22.624], [1.651, 6.992, 22.136], [3.395, 6.178, 20.266], [-0.092, 1.705, 24.095], [5.978, 6.321, 14.215], [6.925, 4.372, 18.424], [0.08, 9.956, 18.67], [1.659, 1.743, 22.141], [7.077, 4.188, 16.527], [8.644, 1.847, 19.994], [1.657, 2.998, 23.724], [6.912, 3.025, 20.023], [1.949, 8.802, 19.144], [1.746, 2.068, 20.039], [5.158, 4.464, 22.331], [5.158, 6.989, 22.138], [5.102, 2.067, 19.973], [8.846, 3.165, 18.408], [6.923, 5.721, 20.491], [5.208, 0.699, 18.434], [6.908, 0.331, 22.622], [-0.093, 5.583, 22.62], [1.433, 5.908, 18.479], [4.812, 8.658, 18.989], [6.907, 1.704, 24.092], [-0.091, 0.333, 22.623], [8.609, 0.308, 18.608], [6.909, 5.58, 22.62], [8.66, 6.989, 22.138], [5.157, 8.246, 23.719], [1.658, 9.717, 22.332], [3.537, 2.991, 12.463], [3.401, 5.104, 16.539], [3.395, 3.245, 20.222], [1.692, 1.113, 15.735], [9.118, 8.222, 14.078], [1.219, 7.396, 16.094], [5.116, 3.794, 15.184], [8.306, 6.012, 15.322], [5.392, 5.922, 18.376], [8.311, 0.103, 15.506], [5.04, 7.77, 16.094], [3.234, 9.639, 16.638], [2.581, 5.683, 13.274], [5.014, 3.39, 18.303], [6.564, 7.992, 12.354]]}, "run_times": ["melt and quench of 2 cells with the learned potential PET-MAD, 64 runs (159 atoms): 1,975 to 6,452 s each on 4 vCPUs (AMD EPYC, Intel Xeon).", "r²SCAN relaxation, 127 runs (159 atoms): 155 to 1,009 s each on 16 vCPUs (AMD EPYC, Intel Xeon).", "HSE06 single point, 4 runs (159 atoms): 439 to 896 s each on 16 vCPUs (AMD EPYC, Intel Xeon).", "r²SCAN relaxation (159 atoms): 468 s on 16 vCPUs (AMD EPYC)."]}